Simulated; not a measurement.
{"formula": "K3La2ThS6", "space_group": "C2/m", "property": "orbital make-up of the electronic states", "method": {"name": "r²SCAN+rVV10, with Löwdin's projections of the states", "program": "our DFT code", "known_error": "In our tests on 61 crystals, our DFT code and VASP agreed within 0.05 eV on a centre and 1 point on a share nine times in ten, but another choice of orbitals often changes a share by 10 to 60% of itself, and typically moves a centre by 0.1 eV, or by 0.3 for an early metal's d and 0.7 for a metal's p."}, "notes": ["Our DFT code projects the states on free atoms' orbitals, made orthogonal by Löwdin's method, and our own script averages over energy, so counts and shares are approximate.", "A shell's centre is the mean energy of the middle 80% of its filled states, over all its element's atoms, and its marks are the means around their 10% and 90% points. Its count includes its share of the bonds, so a formally empty shell has one too.", "Energies are from the Fermi level, and states are counted down to −12 eV, or −17 for K 3p, La 5d, Th 6d and S 3p. A shell may have gaps between its marks, so its centre is a mean and needn't be a level. Weight in a distant band can pull a mark far out, and the centre too.", "Densities of states are of both spins, and are converged to about 5%, except beside narrow peaks and in dips. Those at the Fermi level are averaged over about 0.1 eV, so beside a steep edge they take in its tail.", "The empty d shell of K isn't projected on, though those of Ca, Sr and Ba are. So the other atoms' figures take in part of that weight, and can read up to about a fifth higher than they would beside one of those three.", "The rest of the states lies in shells that aren't named, such as most elements' outer s, or in no orbital, as between the atoms. Most metals' empty p shells aren't projected on, so their neighbours' counts and shares take in part of that weight.", "The d shells of La and Th are wide enough to take in part of the neighbours' states, so their weight in the filled states and at the Fermi level can be too high.", "The f shell of La is empty in the free atom, so its count is mixed in from other states, and its weight in the filled states and at the Fermi level depends much on the projection.", "The f shell of Th is empty in the free atom, so its count is mixed in from other states, and its weight in the filled states and at the Fermi level depends much on the projection.", "These states are calculated without spin–orbit coupling, which would split Th 5f and Th 6d."], "values": {"filled_shells": {"K 3p": {"electrons_per_atom": 6.0, "centre_eV": -15.41, "lower_mark_eV": -15.6, "upper_mark_eV": -15.1}, "La 5d": {"electrons_per_atom": 1.8, "centre_eV": null, "lower_mark_eV": null, "upper_mark_eV": -1.8}, "La 4f": {"electrons_per_atom": 0.2, "centre_eV": -3.64, "lower_mark_eV": -4.5, "upper_mark_eV": -2.4}, "Th 6d": {"electrons_per_atom": 2.4, "centre_eV": null, "lower_mark_eV": null, "upper_mark_eV": -1.1}, "Th 5f": {"electrons_per_atom": 0.5, "centre_eV": -3.85, "lower_mark_eV": -4.7, "upper_mark_eV": -2.4}, "S 3p": {"electrons_per_atom": 4.8, "centre_eV": -4.2, "lower_mark_eV": -5.2, "upper_mark_eV": -3.5}}, "states_at_the_fermi_level_per_eV_per_atom": 0.4, "mean_states_per_eV_per_atom_in_ranges_from_the_fermi_level": {"−1.5 to 0 eV": 0.056, "−0.3 to 0 eV": 0.26, "0 to 0.3 eV": 0.66, "0 to 1.5 eV": 1.71}, "shares_at_the_fermi_level_percent": {"La 5d": 38, "Th 6d": 29, "S 3p": 9, "Th 5f": 7, "La 4f": 4, "the rest": 13}, "states_at_the_fermi_level_per_eV_per_atom_of_its_element": {"La 5d": 0.9, "La 4f": 0.097, "Th 6d": 1.37, "Th 5f": 0.35, "S 3p": 0.074}}, "structure": {"cell": {"a": 18.947, "b": 4.204, "c": 8.762, "beta": 106.28}, "sites": [["K", "2a", 0, 0, 0], ["K", "4i", 0.3311, 0, 0.6661], ["La", "4i", 0.3331, 0, 0.1638], ["Th", "2c", 0, 0, 0.5], ["S", "4i", 0.1544, 0, 0.5961], ["S", "4i", 0.1738, 0, 0.0662], ["S", "4i", 0.4951, 0, 0.2779]], "relaxed_in": "r²SCAN+rVV10", "starting_structure": "a calculated one from the Alexandria database"}, "ground_state": {"method": "r²SCAN+rVV10", "program": "our DFT code", "energy_above_hull_meV_per_atom": 30, "magnetic_order": "none"}, "notes_on_the_results": {"notes": ["Part of La 5d lies far down, among the s bands, which pull its lower mark down to −12.5 eV, and can pull its centre too, which comes out at −5.02 eV, so neither is given as a value.", "Part of Th 6d lies far down, among the s bands, which pull its lower mark down to −13.2 eV, and can pull its centre too, which comes out at −5.32 eV, so neither is given as a value.", "Within 1.5 eV of the Fermi level the density of states, per eV and atom and averaged over about 0.1 eV, is highest (5.50) at the upper end of that range. Unaveraged, it is under 0.002, as in a gap or a very light band, from about −3.23 to −0.43 eV.", "The remaining notes are on the crystal's structure and ground state.", "The ground state's Fermi level lies about 0.4 eV above a gap of about 2.8 eV, with 1 electron between them for every 12 atoms."]}, "run_times": {"this_property": ["Our DFT code, r²SCAN+rVV10 single point with density of states (12 atoms, 405 k-points, 2,048-point k-mesh for the density of states): 62 s on 16 vCPUs (AMD EPYC)."]}}